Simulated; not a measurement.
{"formula": "TcBr3", "space_group": "P6_3/mcm", "property": "magnetocrystalline anisotropy and orbital moments", "method": {"name": "r²SCAN with spin–orbit coupling, in the projected form, by second variation, without the spins' canting", "program": "dft", "known_error": "Our tests hardly cover such a crystal, and so don't give its error. r²SCAN has no unique form for spins that can tilt. On 60 random magnets with small cells, in the DFT code but with older PAW data and coarser k-meshes, the spin–orbit part in its multicollinear form, which we trust less, differed from the projected form's by a median of 21%, and had the other sign for 6."}, "notes": ["These values belong to the calculated collinear order, which may well not be the real one, and another order would have others.", "In the calculated order, spins are opposed in half of the Tc–Tc pairs at 3.07 Å. The real crystal's pattern can be another.", "With 4d and 5d ions we have set three insulators against measurements, whose sizes are uncertain by a factor of two or three. For SrRu₂O₆ and NaOsO₃ r²SCAN gave the measured easy axis, but a smaller size, by up to about five times, or fifteen with canting left out. For (NH₄)₂ReF₆, with rubidium standing in for its ammonium, it gave about twice the size that a powder's susceptibility suggests, and the other sign.", "The anisotropy is for 0 K, and includes the dipolar energy. We haven't tested the orbital moments against measurements.", "The remaining notes are on the crystal's structure and ground state.", "A real form can lie above another if it is made at high pressure or temperature. DFT can also misrank two forms, as r²SCAN puts rutile above anatase, and hcp Co above bcc.", "Without a U, the gap in r²SCAN+rVV10 of a compound with moments on an open d shell can be several times too narrow.", "r²SCAN+rVV10 can choose the wrong magnetic order, or give one to a crystal that really has none."], "caution": "The crystal's structure or ground state is in some doubt; see the notes after the results.", "values": {"anisotropy_constant_MJ_per_m3": 1.38, "anisotropy_energy_meV_per_magnetic_atom": 0.96, "easy_axis": "b", "hard_axis": "c", "direction_is_clear_of_the_known_error": null, "orbital_moments_μB": {"spins along b": {"Tc": 0.056, "Br": 0.005}, "spins along [210]": {"Tc": 0.018, "Br": 0.005}}}, "structure": {"cell": {"a": 6.457, "c": 6.133}, "sites": [["Tc", "2b", 0, 0, 0], ["Br", "6g", 0.3132, 0, 0.25]], "relaxed_in": "r²SCAN+rVV10", "starting_structure": "a calculated one from the Materials Project"}, "ground_state": {"method": "r²SCAN+rVV10", "program": "dft", "energy_above_hull_meV_per_atom": 37, "magnetic_order": "antiferromagnetic"}, "notes_on_the_results": {"notes": ["These values may be far off, even in sign, since it is an insulator whose Tc has a d orbital of the minority spin that is 60% full.", "Spin–orbit coupling is added to the collinear state by second variation. In r²SCAN the spin moments within atomic spheres are Tc ±1.46; Br ±0.05 and 0.00 μB.", "The easiest direction comes out as b. Spins along [210] cost 0.96 meV per magnetic atom more, and along c, the hardest, 1.00. The barrier between the first two is K = 1.38 MJ/m³, to within about 0.10 from the k-points and their smearing. The order has less symmetry than the crystal, and this is for the domain whose spins are reversed by the shortest step along [110] and kept by that along b.", "In meV per magnetic atom, the energy along [210] less that along b is made of +0.95 from spin–orbit coupling in second variation and +0.00 from the dipolar fields between the atoms (without a sample's shape). Half the change in each element's spin–orbit energy is Tc +0.64, Br +0.28. That splits what two elements cause together equally between them, and would add up to the first part if second order were exact.", "Orbital moments are means over a site's atoms, projected on orthogonalised (Löwdin) atomic orbitals, in second variation, and positive where parallel to the atom's spin.", "The dipolar part is summed over the spin density of the run without spin–orbit coupling. It leaves out each atom's field on itself, taking an atom to be all the points that lie nearest to it.", "In its projected form, r²SCAN sees the spin density only along the direction that is being tested, so a tilt of the spins away from that direction has no exchange field. Symmetry lets the spins cant when they lie along some of these directions. The projected form leaves out the energy of that canting, which can exceed the whole anisotropy, and reverse its sign. Second variation in the multicollinear form, which includes canting but can also give an ion a false anisotropy, above all one of spin ½, would make the whole energy along [210] less that along b +0.54 meV per magnetic atom, in place of +0.96.", "The finest k-mesh has 2,916 points, with a smearing of 0.1 eV. The directions are compared by their free energies at that smearing. Summing the second variation by tetrahedra, which have no smearing but converge more slowly with the k-mesh, would make the whole energy along [210] less that along b +1.09 meV per magnetic atom, in place of +0.96. The PAW data and the cutoff, of 528 eV, are the defaults of the DFT code.", "The remaining notes are on the crystal's structure and ground state.", "Another structure of this formula, one built by analogy with a form of TcCl₃, in space group R-3m, lies 27 meV per atom below the crystal.", "In its magnetic order, a distortion strains the crystal by up to 0.5% and shifts atoms by up to 0.05 Å, which is averaged out in the structure that is given."]}, "run_times": {"this_property": ["r²SCAN single point (16 atoms, 108 k-points, spin-polarised): 48 s on 8 vCPUs (Intel Xeon).", "NumPy and SciPy, dipolar sum over the spin density: 11 s on 8 vCPUs (Intel Xeon).", "r²SCAN single point with force-theorem magnetic anisotropy, continued from the converged state, 3 runs (16 atoms, 108 k-points, spin-polarised): from 8.0 min (864-point k-mesh for the non-self-consistent bands) to 18 min (2,916-point k-mesh for the non-self-consistent bands) on 8 vCPUs (Intel Xeon), summing to 36 min.", "Together these used 4.9 vCPU-hours."]}}